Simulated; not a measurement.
{"formula": "AgZn6Ga8", "space_group": "R-3", "property": "plasma frequency and Fermi velocity", "method": {"name": "r²SCAN", "program": "The DFT code and BoltzTraP2 26.3.1", "known_error": "In our tests on 28 metals, its plasma frequencies missed the measured ones by 13% in the median and were mostly too high, most of all in the magnets Fe and FeSn, at 1.7 and 2.6 times the measured."}, "notes": ["The sums over the Fermi surface are at 300 K, without spin–orbit coupling. The plasma frequency is Drude's, unscreened. All electrons are taken to have one mean free path λ, which isn't calculated. Correlations that make electrons heavier are left out."], "caution": "Some of these results are doubtful; see the notes after them.", "values": {"plasma_frequency_eV": 6.29, "rms_fermi_velocity_1e5_m_per_s": 8.93, "resistivity_times_mean_free_path_1e-16_ohm_m2": 11.9, "lowest_plasma_frequency_eV": 6.23, "highest_plasma_frequency_eV": 6.41, "resistivity_times_mean_free_path_along_best_axis_1e-16_ohm_m2": 11.6, "resistivity_times_mean_free_path_along_worst_axis_1e-16_ohm_m2": 12.1}, "structure": {"cell": {"a": 8.625, "c": 11.865}, "sites": [["Ag", "3a", 0, 0, 0], ["Zn", "18f", 0.0623, 0.212, 0.4132], ["Ga", "6c", 0, 0, 0.2297], ["Ga", "18f", 0.0357, 0.416, 0.5784]], "relaxed_in": "r²SCAN", "starting_structure": "a calculated one from the Alexandria database"}, "ground_state": {"method": "r²SCAN", "program": "dft", "energy_above_hull_meV_per_atom": 98, "magnetic_order": "none"}, "notes_on_the_results": {"notes": ["The plasma frequency is 6.23 eV in the ab plane and 6.41 along c, with a root mean square of 6.29. On their own k-mesh, these sums have 0.32 states per eV and atom at the Fermi level.", "The resistivity times λ is 12.1 × 10⁻¹⁶ Ω m² in the ab plane and 11.6 along c, with a harmonic mean of 11.9.", "A check of the slopes at some points suggests that the interpolation makes the plasma frequency about 3% too low."]}, "run_times": {"this_property": ["r²SCAN single point with band energies, 16 runs (15 atoms, 196 k-points): from 12 s (bands at 70 k-points) to 2.8 min (bands at 1,916 k-points) on 16 vCPUs, summing to 25 min.", "BoltzTraP2, band interpolation and Boltzmann transport, 4 runs (15 atoms, 7 bands): from 8 s (148 irreducible k-points) to 18 s (1,136 irreducible k-points) on 4 vCPUs (AMD EPYC), summing to 45 s.", "BoltzTraP2, band interpolation and Boltzmann transport, 2 runs (15 atoms, 7 bands): 48 s (3,566 irreducible k-points) and 5.4 min (9,578 irreducible k-points) on 32 vCPUs (AMD EPYC).", "Together these used 10 vCPU-hours."]}}